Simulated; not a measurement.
{"title": "Selective deposition: a molecule's loss from a full layer of aniline on bare Ru(0001), by NH₃ [ammonia]", "notation": "A star marks what is bound to the surface. Where an atom or a bond is called the face's, it may be the layer's.", "scope": "Only a few sorts of loss were searched, and “the by-product” is whatever leaves the layer. The co-reactant has to react within the layer. Any that splits elsewhere on the metal and diffuses in is left out. No other isomer of what leaves was searched.", "series": [{"series": "Selective deposition: a molecule's loss from a layer of aniline on each surface, by NH₃ [ammonia]", "what_changes": "the surface"}, {"series": "Selective deposition: a molecule's loss from a layer of each inhibitor on bare Ru(0001), by NH₃ [ammonia]", "what_changes": "the inhibitor"}, {"series": "Selective deposition: a molecule's loss from a layer of aniline on bare Ru(0001), by each co-reactant", "what_changes": "the co-reactant"}], "method": {"slab": "The slab was cut from the bulk crystal, with 4 atomic layers. The lowest 2 are held at the bulk's places. Its pattern was then repeated in a wider cell. It carries a layer of C₆H₆N from aniline, held by N–Ru and C–Ru bonds (aniline → C₆H₆N* + ½ H₂), with 3 in the cell, or 1.9 per nm². Learned potentials proposed that packing, and it's full by our own criterion. For each sort of loss up to three molecules were tried, from the half that the potential finds better held (or the nearest pairs, for a disulfide), and the easiest is given. A weaker one may go sooner, and the last ones later. For this record DFT relaxed all but the 50 held atoms of the slab's 139 (Ru₁₀₀C₁₈H₁₈N₃), in a periodic cell of 13.49 by 13.49 Å at 120° (1.57 nm²) that is 25 Å high.", "dft": "Plane-wave PAW DFT, with a cutoff of 510 eV (around which the plane waves fade out), a 2×2 mesh of k-points shifted from Γ by 0.5 and 0.5 of a step, Gaussian smearing of 0.2 eV and a dipole correction. Each gas is one molecule in a box, at the same cutoff. Structures were converged on r²SCAN+rVV10's own forces, to 0.03 eV/Å unless a doubt says otherwise, by our optimiser, in which a learned potential only chooses the next point. Each energy is then a single point with a search for lower electronic states, magnetic ones included. The values in optB88-vdW, rev-vdW-DF2 and RPBE are such single points on r²SCAN+rVV10's structures, and not those methods' own minima or saddles. RPBE has no dispersion term, so can put a state that dispersion binds, as it does a large adsorbed molecule, far too high.", "search_for_poses": "The bound state is the lowest unreacted one that the searches for reactions met, so only places near the reacting sites were tried.", "search_for_reactions": "The sorts of reaction were chosen by rule, from the molecule's groups and the face's sites. Each was searched with the potential PET-MAD (PET-MAD-S 1.6, learned from r²SCAN without spin), with D3(BJ) added, from many docked starts at a few sites of each kind, by climbing from half-made bonds and by driving them. DFT followed the likeliest paths of the likeliest sorts, going by their tops and by how firmly their products are held. A product is its own path's, and a lower one may lie at another site. A saddle has a negative curvature in DFT, and was followed down on both sides. No barrier was searched for between the gas, the bound state and a path's own start. A lower path, or another reaction altogether, may exist.", "warnings": "The optimiser's points go through the program's interface for dynamics, which can warn of a trajectory's energy whenever the search jumps to an unrelated structure. A real change of electronic state at a given structure shows against its single point, and is then listed as a doubt.", "states": "All of these are r²SCAN+rVV10's, unless a key names another method. An atom's number is its place in the cell, and a bonded neighbour is any atom within about 1.3 times the sum of the covalent radii, which at a saddle can be a mere contact. Energies count from the surface before the step, with any arriving gas far away. An imaginary wavenumber is from DFT's curvature along a direction that the optimiser's model gave, so its size is a lower limit. Where a molecule has no bound empty level, its LUMO is a state of its box. A d band's centre is taken from 10 eV below the Fermi level to 5 eV above. The dipole is the whole cell's, and is positive where its positive end is on top. Lists of vibrations hold the other atoms still, and so can give a smaller imaginary one. Positions are those of the molecule and the atoms that hold it, with the vacuum along +z."}, "known_errors": ["This method's transition states missed our check against measurements: r²SCAN+rVV10 put 18 of 19, mostly of small molecules on silicon and metals, lower against the gas than experiments do, and was off by 0.38 eV on average (76% of their mean size, or 3.7 decades in a rate at 250 °C), and rev-vdW-DF2 by 0.30 eV (59%). A second check judged r²SCAN+rVV10's mean errors by pass marks that we fixed beforehand. Its measurements are mostly of small molecules, and its desorptions mostly of weakly bound ones, near 200 K. The 55 free-energy barriers to desorption from metals were 22% off, mostly too high, which passes, but is no better than guessing one value for all (rev-vdW-DF2 was 30% off, mostly too low, and misses). Without Au and Ag r²SCAN+rVV10's error is 32%, which would miss. The 31 on bare oxides and graphite were 18% off, which passes (rev-vdW-DF2 was 29% off, and misses). The 20 prefactors of desorption were 1.5 decades off, mostly too high, which only just passes, but is no better than guessing one value for all. The 16 free-energy barriers to a first reaction on metals were 26% off, mostly too low, which misses (rev-vdW-DF2 was 26% off, mostly too low, and misses). The 14 free-energy barriers to a layer's decomposition on metals were 51% off, mostly too high, which misses, and is no better than guessing one value for all (rev-vdW-DF2 was 50% off, and misses). The worst was four times too high, in a perfect layer that left its fragments no free site, and 3 more layers gave no value. The 10 chances that a precursor reacts at a collision were 4.2 decades off, too high in 8, which misses, and is no better than guessing one value for all (rev-vdW-DF2 was 4.0 decades off, too high in 8, and misses). About half of those references are our estimates from the dose that saturates a face, whereas the calculation is for its best site. The 12 chances that H₂ or CH₄ reacts at a collision with a metal were 1.6 decades off, too high in 12, which passes (rev-vdW-DF2 was 1.0 decades off, too high in 10, and passes). The 43 full layers' densities were 27% off, which misses. On metals the outcome was right for 42 of 43 molecules that react on heating, and 18 of 27 that leave whole, which misses. Another 5 of its slowest cases hadn't ended. No rate was checked for a precursor of Mo, Ru or Hf, on a native oxide, or for any precursor on a layer.", "Outside the rates, energies are electronic ones, extrapolated to no smearing, with no zero-point, thermal or entropy terms and no spin–orbit coupling. They hold for this slab and coverage, and the slab's size wasn't varied for this case.", "The layer is one small, perfect patch, and its neighbours' rearranging adds noise to every energy. A molecule beside a gap, a step or an earlier loss may go much sooner. One that has made further bonds to the face or to its neighbours, which this layer leaves out, may go much later.", "These are calculated steps on ideal slabs, and no forecast of whether or where a film grows, even where the methods agree. A rule that we built on such steps called 22 of 50 published cases of selective deposition rightly (44%), where always saying “no selectivity” gets 25."], "doubts": ["Some of these results are doubtful; see the notes after them."], "binding": {"value": {"quantity": "adsorption energy, which is negative where it binds. With its sign turned it's the barrier to desorption, if none lies in the way of adsorption", "eV": {"r²SCAN+rVV10": -0.98, "optB88-vdW": -0.85, "rev-vdW-DF2": -0.86, "RPBE": -0.09}, "agreement": "The slab's 3 methods with dispersion agree on the sign, and span 0.13 eV, or 13% of r²SCAN+rVV10's value. RPBE, without dispersion, has the same sign as r²SCAN+rVV10."}, "held_by": "1 bond between its N and the face's Ru and 1 hydrogen bond between its H and the face's N", "shortest_distances_Å": {"its N to the face's Ru": 2.18, "its H to the face's N": 1.86}, "states": {"the surface alone": {"bonded_neighbours_Å": {"Ru96": "9 Ru at 2.53 to 2.74", "N114": "H121 1.02, C115 1.36, Ru91 2.15"}, "bader_charges_e": {"Ru96": -0.02, "N114": -1.11}, "work_function_eV": 3.72, "d_band_centres_from_the_fermi_level_eV": {"Ru96": -1.72}, "dipole_e_Å": 1.22}, "the free molecule": {"bonded_neighbours_Å": {"N140": "H142 1.01, H141 1.01, H143 1.01", "H141": "N140 1.01"}, "bader_charges_e": {"N140": -1.05, "H141": 0.35}, "homo_lumo_gap_eV": {"r²SCAN+rVV10": 6.23}}, "the bound molecule": {"bonded_neighbours_Å": {"Ru96": "N140 2.18, 9 Ru at 2.57 to 2.75", "N114": "H121 1.02, C115 1.38, Ru91 2.18", "N140": "H143 1.01, H142 1.01, H141 1.04, Ru96 2.18", "H141": "N140 1.04"}, "bader_charges_e": {"Ru96": 0.15, "N114": -1.14, "N140": -1.11, "H141": 0.47, "sum over the atoms from the gas": 0.11}, "work_function_eV": 3.48, "dipole_e_Å": 1.43}}, "vibrations": {"method": "r²SCAN+rVV10, harmonic, with imaginary wavenumbers written as negative", "moving_atoms": "H4N2", "zero_point_energy_less_the_reactants_eV": 0.13, "wavenumbers_per_cm": [3557, 3484, 3435, 3023, 1680, 1622, 1230, 1152, 848, 741, 703, 610, 445, 406, 388, 354, 239, 206]}, "positions_Å": "Ru91 8.10 7.79 12.36; Ru96 6.73 10.17 12.33; N114 7.80 7.69 14.52; C115 6.71 6.85 14.44; H121 8.61 7.17 14.85; N140 6.67 10.28 14.51; H141 7.10 9.38 14.81; H142 5.72 10.36 14.83; H143 7.19 11.06 14.89"}, "reactions": [{"sort": "the group's replacement by the co-reactant", "equation": "C₆H₆N* + NH₃ → aniline + NH₂*", "reacting_bonds": {"where_the_path's_search_began": "at a Ru atom bonded to one C, one N and nine Ru, for the second molecule that was tried", "bonds_to_form": ["H141–N114"], "bonds_to_break": ["N140–H141"], "pairs_that_the_search_drew_together": ["N140–Ru91"], "bonds_free_to_break_or_stay": ["N114–Ru91", "C115–Ru87", "C115–Ru91", "C116–Ru92", "C117–Ru88", "C117–Ru92", "C118–Ru88", "C119–Ru87", "C120–Ru87"]}, "outcome": "One saddle was found on the path.", "values": [{"quantity": "barrier, from the bound molecule to the highest saddle", "eV": {"optB88-vdW": 0.32, "rev-vdW-DF2": 0.29, "RPBE": 0.32}}, {"quantity": "energy of the highest saddle, from the reactants apart", "eV": {"optB88-vdW": -0.53, "rev-vdW-DF2": -0.57, "RPBE": 0.23}}, {"quantity": "reaction energy with all the products on the surface, from the reactants apart", "eV": {"optB88-vdW": -0.59, "rev-vdW-DF2": -0.61, "RPBE": 0.18}}, {"quantity": "reaction energy with the by-product in the gas, from the reactants apart", "eV": {"r²SCAN+rVV10": 2.1, "optB88-vdW": 1.59, "rev-vdW-DF2": 1.79, "RPBE": 0.19}, "agreement": "The slab's 3 methods with dispersion agree on the sign, and span 0.51 eV, or 24% of r²SCAN+rVV10's value. RPBE, without dispersion, has the same sign as r²SCAN+rVV10."}, {"quantity": "desorption energy of the by-product, which includes the surface's relaxation afterwards, with no barrier searched for", "eV": {"r²SCAN+rVV10": 2.81, "optB88-vdW": 2.18, "rev-vdW-DF2": 2.4, "RPBE": 0.01}, "agreement": "The slab's 3 methods with dispersion agree on the sign, and span 0.63 eV, or 22% of r²SCAN+rVV10's value."}], "states": [{"state": "the path's start", "is": "a minimum", "energy_eV": -0.98, "lengths_Å": {"H141–N114": 1.86, "N140–H141": 1.04, "N140–Ru91": 3.58, "N114–Ru91": 2.18, "C115–Ru87": 2.55, "C115–Ru91": 2.67, "C116–Ru92": 2.15, "C117–Ru88": 2.38, "C117–Ru92": 2.72, "C118–Ru88": 2.19, "C119–Ru87": 2.46, "C120–Ru87": 2.15}, "bonded_neighbours_Å": {"Ru87": "C120 2.15, C119 2.46, 9 Ru at 2.59 to 2.79", "Ru88": "C118 2.19, C117 2.38, 9 Ru at 2.59 to 2.75", "Ru91": "N114 2.18, 9 Ru at 2.60 to 2.75", "Ru92": "C116 2.15, 9 Ru at 2.57 to 2.79", "N114": "H121 1.02, C115 1.38, Ru91 2.18", "C115": "N114 1.38, C120 1.44, C116 1.46", "C116": "H122 1.08, C117 1.45, C115 1.46, Ru92 2.15", "C117": "H123 1.09, C118 1.42, C116 1.45, Ru88 2.38", "C118": "H124 1.08, C117 1.42, C119 1.44, Ru88 2.19", "C119": "H125 1.09, C120 1.44, C118 1.44, Ru87 2.46", "C120": "H126 1.09, C119 1.44, C115 1.44, Ru87 2.15", "N140": "H143 1.01, H142 1.01, H141 1.04, Ru96 2.18", "H141": "N140 1.04"}, "bader_charges_e": {"Ru87": 0.11, "Ru88": 0.11, "Ru91": 0.18, "Ru92": 0.12, "N114": -1.14, "C115": 0.4, "C116": -0.11, "C117": -0.11, "C118": -0.11, "C119": -0.14, "C120": -0.13, "N140": -1.11, "H141": 0.47, "sum over the atoms from the gas": 0.11}, "work_function_eV": 3.48, "dipole_e_Å": 1.43, "other_bonds_since_the_reactants": "Ru96–N140 formed"}, {"state": "the saddle", "is": "a saddle", "lengths_Å": {"H141–N114": 1.21, "N140–H141": 1.39, "N140–Ru91": 3.49, "N114–Ru91": 2.18, "C115–Ru87": 2.56, "C115–Ru91": 2.71, "C116–Ru92": 2.15, "C117–Ru88": 2.35, "C117–Ru92": 2.76, "C118–Ru88": 2.19, "C119–Ru87": 2.44, "C120–Ru87": 2.14}, "angles_deg": {"N140–H141–N114": 163, "Ru91–N114–H141": 102}, "imaginary_wavenumber_per_cm": 925, "bonded_neighbours_Å": {"Ru87": "C120 2.14, C119 2.44, 9 Ru at 2.61 to 2.79", "Ru88": "C118 2.19, C117 2.35, 9 Ru at 2.60 to 2.75", "Ru91": "N114 2.18, 9 Ru at 2.59 to 2.75", "Ru92": "C116 2.15, 9 Ru at 2.56 to 2.79", "N114": "H121 1.01, H141 1.21, C115 1.40, Ru91 2.18", "C115": "N114 1.40, C120 1.44, C116 1.44", "C116": "H122 1.08, C115 1.44, C117 1.45, Ru92 2.15", "C117": "H123 1.09, C118 1.42, C116 1.45, Ru88 2.35", "C118": "H124 1.08, C117 1.42, C119 1.45, Ru88 2.19", "C119": "H125 1.09, C120 1.44, C118 1.45, Ru87 2.44", "C120": "H126 1.09, C115 1.44, C119 1.44, Ru87 2.14", "N140": "H143 1.02, H142 1.02, Ru96 2.12", "H141": "N114 1.21"}, "bader_charges_e": {"Ru87": 0.1, "Ru88": 0.11, "Ru91": 0.16, "Ru92": 0.12, "N114": -1.18, "C115": 0.34, "C116": -0.11, "C117": -0.11, "C118": -0.1, "C119": -0.14, "C120": -0.12, "N140": -1.13, "H141": 0.52}, "work_function_eV": 3.47, "dipole_e_Å": 1.43, "other_bonds_since_the_reactants": "Ru96–N140 formed"}, {"state": "the path's end", "is": "a minimum", "lengths_Å": {"H141–N114": 1.06, "N140–H141": 1.74, "N140–Ru91": 3.61, "N114–Ru91": 2.19, "C115–Ru87": 2.55, "C115–Ru91": 2.73, "C116–Ru92": 2.16, "C117–Ru88": 2.35, "C117–Ru92": 2.76, "C118–Ru88": 2.19, "C119–Ru87": 2.44, "C120–Ru87": 2.14}, "bonded_neighbours_Å": {"Ru87": "C120 2.14, C119 2.44, 9 Ru at 2.61 to 2.78", "Ru88": "C118 2.19, C117 2.35, 9 Ru at 2.60 to 2.75", "Ru91": "N114 2.19, 9 Ru at 2.58 to 2.75", "Ru92": "C116 2.16, 9 Ru at 2.56 to 2.78", "N114": "H121 1.01, H141 1.06, C115 1.41, Ru91 2.19", "C115": "N114 1.41, C120 1.43, C116 1.44", "C116": "H122 1.08, C115 1.44, C117 1.45, Ru92 2.16", "C117": "H123 1.09, C118 1.42, C116 1.45, Ru88 2.35", "C118": "H124 1.08, C117 1.42, C119 1.45, Ru88 2.19", "C119": "H125 1.09, C120 1.44, C118 1.45, Ru87 2.44", "C120": "H126 1.09, C115 1.43, C119 1.44, Ru87 2.14", "N140": "H143 1.02, H142 1.02, Ru96 2.09", "H141": "N114 1.06"}, "bader_charges_e": {"Ru87": 0.1, "Ru88": 0.11, "Ru91": 0.14, "Ru92": 0.11, "N114": -1.18, "C116": -0.1, "C117": -0.11, "C118": -0.1, "C119": -0.14, "C120": -0.11, "N140": -1.12, "H141": 0.5}, "work_function_eV": 3.46, "dipole_e_Å": 1.44, "other_bonds_since_the_reactants": "Ru96–N140 formed"}, {"state": "the surface after the step", "is": "a minimum", "lengths_Å": {"N140–Ru91": 4.31}, "bonded_neighbours_Å": {"Ru87": "9 Ru at 2.56 to 2.68", "Ru88": "9 Ru at 2.55 to 2.72", "Ru91": "9 Ru at 2.55 to 2.72", "Ru92": "9 Ru at 2.56 to 2.71", "N140": "H142 1.02, H143 1.02, Ru96 2.09, Ru76 2.15"}, "bader_charges_e": {"Ru87": -0.08, "Ru88": -0.04, "Ru91": -0.07, "Ru92": -0.08, "N140": -1.12}, "work_function_eV": 3.89, "dipole_e_Å": 1.1, "other_bonds_since_the_reactants": "Ru76–N140 and Ru96–N140 formed"}, {"state": "the leaving gas", "is": "a molecule of C₆H₇N", "lengths_Å": {"H141–N114": 1.01}, "bonded_neighbours_Å": {"N114": "H121 1.01, H141 1.01, C115 1.39", "C115": "N114 1.39, C120 1.40, C116 1.40", "C116": "H122 1.08, C117 1.39, C115 1.40", "C117": "H123 1.08, C116 1.39, C118 1.39", "C118": "H124 1.08, C119 1.39, C117 1.39", "C119": "H125 1.08, C120 1.39, C118 1.39", "C120": "H126 1.08, C119 1.39, C115 1.40", "H141": "N114 1.01"}, "bader_charges_e": {"N114": -1.15, "C115": 0.42, "C116": -0.02, "C117": -0.01, "C118": -0.02, "C119": -0.01, "C120": -0.02, "H141": 0.39}, "homo_lumo_gap_eV": {"r²SCAN+rVV10": 4.29}}], "vibrations_at_its_top": {"method": "r²SCAN+rVV10, harmonic, with imaginary wavenumbers written as negative", "moving_atoms": "C6H9N2", "zero_point_energy_less_the_reactants_eV": -0.0, "wavenumbers_per_cm": [3525, 3490, 3439, 3168, 3150, 3132, 3125, 3059, 1743, 1569, 1465, 1453, 1424, 1408, 1359, 1351, 1278, 1229, 1152, 1120, 1117, 996, 987, 934, 875, 849, 818, 796, 766, 756, 747, 720, 703, 674, 637, 563, 534, 520, 492, 483, 436, 410, 353, 307, 292, 267, 243, 162, 138, 95, -928]}, "positions_Å": {"the surface after the step": "Ru76 5.41 12.35 12.37; Ru87 6.75 5.45 12.31; Ru88 4.08 5.46 12.30; Ru91 8.07 7.77 12.29; Ru92 5.40 7.77 12.30; Ru96 6.71 10.13 12.33; N140 6.12 11.19 14.04; H142 5.42 10.74 14.62; H143 6.83 11.58 14.65"}}], "rates": {"about": "Rates are by transition-state theory, from each named method's energies on r²SCAN+rVV10's structures, with a value for each temperature. The spread is the range of the methods' logarithms. rev-vdW-DF2 and optB88-vdW are close kin, so their agreement shows little. Gases are ideal, with their translation, rigid rotation, symmetry number and spin. Calculated vibrations are r²SCAN+rVV10's harmonic ones, of the whole molecule and of the surface's light atoms that it engages. A small imaginary one counts as real, and any under 50 cm⁻¹ is raised to that. Every site is taken to cover 0.2 nm², to match the calculated one, to ignore its neighbours and to trap each molecule that strikes it while it's empty. Desorption follows from that by detailed balance. “At once” marks a constant over kT/h, about 10¹³ s⁻¹, where this theory fails and no spread is given. A reaction's rate is how fast an unreacted site is converted for good, if that were its only reaction. A layer's group that leaves as a molecule counts as lost only once it's in the gas. The rate includes the wait for a molecule, so it can't exceed the collisions, and methods that all reach that limit may still differ on the barrier. Tunnelling, other conformers and a weakly bound molecule's free gliding are left out, so the spread isn't the whole error. These are single steps on an ideal face, and not rates of growth.", "celsius": [150, 250, 350, 450], "gas_pressure_Pa": 10, "log10_collisions_with_a_site_per_second": [4.8, 4.7, 4.7, 4.7], "the_whole_molecule": {"vibrations": "calculated", "entropy_of_adsorption_J_per_mol_K_at_250_C_and_1_bar": -162, "desorption": {"log10_prefactor_per_second_at_250_C": 17.0, "arrhenius_activation_energy_eV_at_250_C": {"r²SCAN+rVV10": 0.86, "rev-vdW-DF2": 0.74, "optB88-vdW": 0.73}, "log10_rate_constant_per_second": {"r²SCAN+rVV10": [6.7, 8.7, 10.0, 10.9], "rev-vdW-DF2": [8.2, 9.9, 11.0, 11.8], "optB88-vdW": [8.3, 9.9, 11.1, 11.8], "spread": [1.6, 1.2, 1.1, 0.9]}}, "log10_share_of_sites_taken_if_it_did_not_react": {"r²SCAN+rVV10": [-1.9, -3.9, -5.3, -6.3], "rev-vdW-DF2": [-3.4, -5.1, -6.3, -7.1], "optB88-vdW": [-3.5, -5.2, -6.4, -7.2], "spread": [1.6, 1.3, 1.1, 0.9]}}, "reactions": [{"equation": "C₆H₆N* + NH₃ → aniline + NH₂*", "vibrations": "calculated", "over_its_transition_state_from_the_bound_molecule": {"log10_prefactor_per_second_at_250_C": 12.8, "arrhenius_activation_energy_eV_at_250_C": {"r²SCAN+rVV10": 0.2, "rev-vdW-DF2": 0.18, "optB88-vdW": 0.2}, "log10_rate_constant_per_second": {"rev-vdW-DF2": [10.7, 11.3, 11.5], "optB88-vdW": [11.3]}}, "log10_reverse_rate_constant_per_second": {"r²SCAN+rVV10": ["at once"], "rev-vdW-DF2": ["at once"], "optB88-vdW": [12.8]}, "desorption_of_its_by_product": {"log10_prefactor_per_second_at_250_C": 19.5, "arrhenius_activation_energy_eV_at_250_C": {"r²SCAN+rVV10": 2.82, "rev-vdW-DF2": 2.41, "optB88-vdW": 2.19}, "log10_rate_constant_per_second": {"r²SCAN+rVV10": [-14.2, -7.7, -3.4, -0.3], "rev-vdW-DF2": [-9.3, -3.8, -0.1, 2.6], "optB88-vdW": [-6.7, -1.6, 1.7, 4.1], "spread": [7.5, 6.1, 5.1, 4.4]}}, "log10_chance_that_a_colliding_molecule_reacts_before_it_leaves": {"r²SCAN+rVV10": [-23.6, -18.6, -15.2, -12.8], "rev-vdW-DF2": [-19.9, -15.6, -12.7, -10.6], "optB88-vdW": [-17.5, -13.7, -9.2]}, "log10_rate_per_site_per_second": {"r²SCAN+rVV10": [-18.8, -13.9, -10.5, -8.1], "rev-vdW-DF2": [-15.1, -8.0, -5.9], "optB88-vdW": [-12.7, -8.9, -6.4, -4.5]}}]}, "notes_on_the_results": {"doubts": ["The layer is crowded, in that its weakest molecule gains 0.5 eV less than a lone one in r²SCAN+rVV10. Any one molecule's loss can relieve that, so a fast loss may only thin the layer."]}, "run_times": ["r²SCAN+rVV10 relaxation, with the learned potential PET-MAD choosing the steps, 8 runs (129 to 143 atoms): 241 to 635 s each on 16 vCPUs (AMD EPYC, Intel Xeon).", "r²SCAN+rVV10 single point, with a search for lower electronic states, 14 runs (129 to 143 atoms): 1,102 to 2,517 s each on 16 vCPUs (AMD EPYC, Intel Xeon).", "r²SCAN+rVV10 relaxation of a molecule in the DFT code, with the learned potential PET-MAD choosing the steps, 3 runs (4 to 14 atoms): 13 to 60 s each on 8 vCPUs (AMD EPYC).", "r²SCAN+rVV10 single point of a molecule in the DFT code, with a search for lower electronic states, 3 runs (4 to 14 atoms): 14 to 95 s each on 8 vCPUs (AMD EPYC).", "search for the step's paths with the learned potential PET-MAD and D3(BJ) (143 atoms): 5,454 s on 32 vCPUs (AMD EPYC).", "r²SCAN+rVV10 search for saddles and their ends in the DFT code, with the learned potential PET-MAD choosing the steps, 2 runs (143 atoms): 2,199 to 2,673 s each on 16 vCPUs (AMD EPYC).", "anneals by molecular dynamics, and relaxations with a learned potential, and not DFT, 2 runs (129 atoms): 43 to 71 s each on one shared H100.", "rev-vdW-DF2 single point of a molecule in the DFT code, with a search for lower electronic states, 3 runs (4 to 14 atoms): 10 to 86 s each on 8 vCPUs (AMD EPYC, Intel Xeon).", "optB88-vdW single point of a molecule in the DFT code, with a search for lower electronic states, 3 runs (4 to 14 atoms): 10 to 37 s each on 8 vCPUs (AMD EPYC, Intel Xeon).", "RPBE single point of a molecule in the DFT code, with a search for lower electronic states, 3 runs (4 to 14 atoms): 6 to 21 s each on 8 vCPUs (AMD EPYC, Intel Xeon).", "rev-vdW-DF2 single point, with a search for lower electronic states (139 atoms): 783 s on 16 vCPUs (Intel Xeon).", "optB88-vdW single point, with a search for lower electronic states (139 atoms): 851 s on 16 vCPUs (Intel Xeon).", "RPBE single point, with a search for lower electronic states (139 atoms): 829 s on 16 vCPUs (Intel Xeon).", "rev-vdW-DF2 single points on 4 structures in the DFT code, with a search for lower electronic states, 2 runs (143 atoms): 2,066 to 3,189 s each on 16 vCPUs (AMD EPYC).", "optB88-vdW single points on 4 structures in the DFT code, with a search for lower electronic states, 2 runs (143 atoms): 2,168 to 3,365 s each on 16 vCPUs (AMD EPYC).", "RPBE single points on 4 structures in the DFT code, with a search for lower electronic states, 2 runs (143 atoms): 3,198 to 3,236 s each on 16 vCPUs (AMD EPYC).", "r²SCAN+rVV10 force constants by finite differences in the DFT code, 8 runs (129 to 143 atoms): 711 to 4,559 s each on 16 vCPUs (AMD EPYC).", "r²SCAN+rVV10 force constants by finite differences in the DFT code, 2 runs (4 to 14 atoms): 52 to 1,076 s each on 8 vCPUs (AMD EPYC, Intel Xeon)."]}